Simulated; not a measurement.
{"formula": "CoNi3Pd", "space_group": "P2_1/m", "property": "plasma frequency and Fermi velocity", "method": {"name": "r²SCAN", "program": "The DFT code and BoltzTraP2 26.3.1", "known_error": "In our tests on 28 metals, its plasma frequencies missed the measured ones by 13% in the median and were mostly too high, most of all in the magnets Fe and FeSn, at 1.7 and 2.6 times the measured."}, "notes": ["BoltzTraP2 interpolated the bands from 3478 irreducible k-points. The sums over the Fermi surface are at 300 K, without spin–orbit coupling. The plasma frequency is Drude's, unscreened. All electrons are taken to have one mean free path λ, which isn't calculated. Correlations that make electrons heavier are left out.", "These are the figures of the magnetic order that is given, and can change much with that order.", "The remaining notes are on the crystal's structure and ground state.", "r²SCAN puts the magnetic metals Cr, Fe and Co too low in energy beside many of their compounds, so one that has been made can seem unstable, most of all where that element is among its competing phases.", "r²SCAN can give a metal moments that are too large, or that the real one lacks, and can choose the wrong order."], "values": {"plasma_frequency_eV": 5.48, "rms_fermi_velocity_1e5_m_per_s": 3.31, "resistivity_times_mean_free_path_1e-16_ohm_m2": 8.59, "lowest_plasma_frequency_eV": 4.78, "highest_plasma_frequency_eV": 6.33, "resistivity_times_mean_free_path_along_best_axis_1e-16_ohm_m2": 5.91, "resistivity_times_mean_free_path_along_worst_axis_1e-16_ohm_m2": 12.0, "spin_polarisation_of_current_percent": 66}, "structure": {"cell": {"a": 6.304, "b": 2.547, "c": 7.591, "beta": 107.86}, "sites": [["Co", "2e", 0.0942, 0.25, 0.1415], ["Ni", "2e", 0.4936, 0.25, 0.2506], ["Ni", "2e", 0.6857, 0.25, 0.0221], ["Ni", "2e", 0.6933, 0.25, 0.5724], ["Pd", "2e", 0.1283, 0.25, 0.6635]], "relaxed_in": "r²SCAN", "starting_structure": "a calculated one from the Alexandria database"}, "ground_state": {"method": "r²SCAN", "program": "dft", "energy_above_hull_meV_per_atom": 88, "magnetic_order": "ferromagnetic"}, "notes_on_the_results": {"notes": ["The plasma frequency is 6.33 eV along b, 5.20 at 6° from the normal to the ab plane and 4.78 at 6° from a, with a root mean square of 5.48.", "The resistivity times λ is 5.91 × 10⁻¹⁶ Ω m² along b, 10.4 at 6° from the normal to the ab plane and 12.0 at 6° from a, with a harmonic mean of 8.59.", "The mean plasma frequency is 5.00 eV for the majority spin and 2.24 eV for the minority spin, which add in squares. In these sums the two spins have 0.14 and 1.08 states per eV and atom, with root-mean-square velocities of 9.06 and 1.44 × 10⁵ m/s. With one relaxation time, the current's spin polarisation is 66%, in favour of the majority spin."]}, "run_times": {"this_property": ["r²SCAN single point with band energies, 20 runs (10 atoms, 816 k-points, spin-polarised): from 24 s to 99 s (both of those: bands at 348 k-points) on 16 vCPUs, summing to 20 min.", "BoltzTraP2, band interpolation and Boltzmann transport, 3 runs (10 atoms, 27 bands): from 57 s (180 irreducible k-points) to 76 s (1,250 irreducible k-points) on 4 vCPUs (Intel Xeon), summing to 3.2 min.", "BoltzTraP2, band interpolation and Boltzmann transport (10 atoms, 27 bands, 3,478 irreducible k-points): 89 s on 32 vCPUs (Intel Xeon).", "Together these used 6.4 vCPU-hours."]}}